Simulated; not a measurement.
{"formula": "Na3MnBr6", "space_group": "C2/c", "property": "electric field gradients and quadrupole couplings", "method": {"name": "r²SCAN+U+rVV10 (U = 1.7 eV on Mn)", "program": "dft", "known_error": "In our tests on 74 crystals, none a known magnet or with a U, 83 quadrupole couplings lay typically 10% from the measured ones, but small ones can be far off, and in four salts with nearly degenerate d orbitals Fe's Mössbauer splittings were mostly 1.6 to 3 times too large."}, "notes": ["The gradients are for atoms at rest. Vzz is the tensor's principal value of largest size. A coupling is the size of eQVzz/h, for the isotope's tabulated quadrupole moment Q (Stone, IAEA, INDC(NDS)-0833, 2021). A site's number counts its element's sites in the structure's order.", "The gradients are those of the magnetic state, whose order, uneven filling of the orbitals or slight distortion can give a site a gradient or an asymmetry that the structure's symmetry forbids. Where it makes a site's atoms differ, the largest is given. An NQR line leaves out the hyperfine field of that order, which would split it.", "The remaining notes are on the crystal's structure and ground state.", "In our tests on five chlorides and bromides, the gap in r²SCAN with a U was up to 1.5 eV too narrow.", "r²SCAN+U+rVV10 can choose the wrong magnetic order, or give one to a crystal that really has none."], "caution": "The crystal's structure or ground state is in some doubt; see the notes after the results.", "values": {"sites": {"Na1": {"Vzz_1e21_V_per_m2": -0.46, "asymmetry": 0.57, "isotope": "23Na", "quadrupole_coupling_size_MHz": 1.15, "highest_NQR_line_MHz": 0.605}, "Na2": {"Vzz_1e21_V_per_m2": -0.24, "asymmetry": 0.39, "isotope": "23Na", "quadrupole_coupling_size_MHz": 0.609, "highest_NQR_line_MHz": 0.312}, "Mn": {"Vzz_1e21_V_per_m2": 4.0, "asymmetry": 0.05, "isotope": "55Mn", "quadrupole_coupling_size_MHz": 31.9, "highest_NQR_line_MHz": 9.57}, "Br1": {"Vzz_1e21_V_per_m2": 18.9, "asymmetry": 0.18, "Vzz_axis": "towards a neighbouring Mn", "isotope": "79Br", "quadrupole_coupling_size_MHz": 141, "highest_NQR_line_MHz": 71.0}, "Br2": {"Vzz_1e21_V_per_m2": 19.9, "asymmetry": 0.09, "Vzz_axis": "towards a neighbouring Mn", "isotope": "79Br", "quadrupole_coupling_size_MHz": 148, "highest_NQR_line_MHz": 74.3}, "Br3": {"Vzz_1e21_V_per_m2": 36.4, "asymmetry": 0.09, "Vzz_axis": "towards a neighbouring Mn", "isotope": "79Br", "quadrupole_coupling_size_MHz": 271, "highest_NQR_line_MHz": 136}}}, "structure": {"cell": {"a": 7.035, "b": 12.681, "c": 12.695, "beta": 92.48}, "sites": [["Na", "4e", 0, 0.0082, 0.25], ["Na", "8f", 0.0032, 0.3363, 0.961], ["Mn", "4e", 0, 0.3346, 0.25], ["Br", "8f", 0.1313, 0.1844, 0.1276], ["Br", "8f", 0.1582, 0.4759, 0.1287], ["Br", "8f", 0.2079, 0.1578, 0.6326]], "relaxed_in": "r²SCAN+U+rVV10 (U = 1.7 eV on Mn)", "starting_structure": "a calculated one from the Open Quantum Materials Database"}, "ground_state": {"method": "r²SCAN+U+rVV10", "program": "dft", "energy_above_hull_meV_per_atom": 63, "magnetic_order": "ferromagnetic"}, "notes_on_the_results": {"notes": ["By Löwdin's projections, Br1's p orbital along the axis of Vzz holds 1.78 electrons, and the two across it 1.93 each on average; Br2's p orbital along the axis of Vzz holds 1.77 electrons, and the two across it 1.93 each on average; Br3's p orbital along the axis of Vzz holds 1.63 electrons, and the two across it 1.94 each on average. These counts move charge from anions to cations, so they compare only between sites with like neighbours, and to about 0.03 electron. In our tests such counts followed large changes of a gradient, but not always those of about 10%.", "The remaining notes are on the crystal's structure and ground state.", "The crystal's relaxation began in space group P-31c with 20 atoms in the primitive cell, and didn't keep that symmetry.", "The electrons with a U may settle in several states, and this is the lowest that a search found in this cell."]}, "run_times": {"this_property": ["r²SCAN+U+rVV10 single point with electric field gradients (40 atoms, 96 k-points, spin-polarised): 5.3 min on 16 vCPUs (AMD EPYC).", "r²SCAN+U+rVV10 single point (40 atoms, 96 k-points, spin-polarised): 7.5 min on 16 vCPUs (AMD EPYC).", "Together these used 3.4 vCPU-hours."]}}